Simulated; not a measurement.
{"formula": "Rb2LiMnBr5", "space_group": "Cmc2_1", "property": "refractive index and optical absorption", "method": {"name": "r²SCAN+U+rVV10 by independent particles, moved to HSE06's gap, without excitons, local fields, phonons or spin–orbit coupling", "program": "dft", "known_error": "We have no test on magnets, and in our tests on 54 other crystals with direct gaps over 1.2 eV, it missed the refractive index measured below the gap by 3% on average."}, "notes": ["In a magnet one shift for all transitions is crude, and those within an ion's own shell, which colour many such crystals, are missing.", "The onsets share the error of HSE06's gap. We have no test on such salts of divalent manganese, and in our tests on ten ionic halides without moments, to which it gave 4 to 6 eV, HSE06 was 1.1 to 2.6 eV narrower than the measured band gap.", "The remaining notes are on the crystal's structure and ground state.", "In our tests on five chlorides and bromides, the gap in r²SCAN with a U was up to 1.5 eV too narrow.", "r²SCAN+U+rVV10 can choose the wrong magnetic order, or give one to a crystal that really has none."], "structure": {"cell": {"a": 4.221, "b": 19.412, "c": 13.55}, "sites": [["Rb", "4a", 0, 0.1103, 0], ["Rb", "4a", 0, 0.1303, 0.3795], ["Li", "4a", 0, 0.4342, 0.2421], ["Mn", "4a", 0, 0.2085, 0.6671], ["Br", "4a", 0, 0.0709, 0.6419], ["Br", "4a", 0, 0.284, 0.0357], ["Br", "4a", 0, 0.3069, 0.3048], ["Br", "4a", 0, 0.3416, 0.6864], ["Br", "4a", 0, 0.4994, 0.3944]], "relaxed_in": "r²SCAN+U+rVV10 (U = 1.7 eV on Mn)", "starting_structure": "a calculated one from the Alexandria database"}, "values": {"refractive_index_at_long_wavelengths": 1.74, "electronic_permittivity": 3.03, "refractive_index_at_589_nm": 1.77, "refractive_index_at_589_nm_by_polarisation": {"along a": 1.78, "along b": 1.78, "along c": 1.76}, "birefringence_at_long_wavelengths": 0.022, "birefringence_at_589_nm": 0.024, "abbe_number": 34, "onset_of_direct_absorption_at_1_per_μm_eV": 4.92, "onset_above_band_gap_eV": 0.31, "onset_of_direct_absorption_at_10_per_μm_eV": 5.67, "direct_absorption_at_589_nm_per_μm": 0, "efficiency_of_an_ideal_solar_cell_0.5_μm_thick_by_direct_absorption_percent": 0.0}, "ground_state": {"method": "r²SCAN+U+rVV10", "program": "dft", "energy_above_hull_meV_per_atom": 21, "magnetic_order": "antiferromagnetic"}, "notes_on_the_results": {"notes": ["Every transition is moved up by 0.69 eV, which makes the least direct gap 4.75 eV, as in HSE06. The band gap in HSE06 is 4.62 eV, and without phonons nothing is absorbed between the two.", "The transition across r²SCAN+U+rVV10's least direct gap is weak: its Kane energy 2|p|²/m is 0.02 eV, as a mean over polarisations (0.01 along a, 0.04 along b and 0.00 along c). The first transition at that point whose mean Kane energy is 1 eV or more lies 0.38 eV higher.", "Some polarisation reaches 1 per μm at 4.89 eV, and at 5.14 eV all of them do, a spread of 0.25 eV. By axis, it is first reached at 4.89 eV along a, 5.14 eV along b and 5.10 eV along c.", "Up to 12 eV, the mean ε₂, smoothed by 0.1 eV, has peaks of 4.1 at 8.3 eV and 4.2 at 9.5 eV."]}, "run_times": {"this_property": ["HSE06 single point with band energies (36 atoms, 6 k-points, bands at 6 k-points, spin-polarised): 1.9 min on 32 vCPUs (Intel Xeon).", "r²SCAN+U+rVV10 single point with independent-particle optics (36 atoms, 40 k-points, 355 bands, k·p interpolation between the k-points, spin-polarised): 7.8 min on 16 vCPUs (Intel Xeon).", "r²SCAN+U+rVV10 single point with independent-particle optics (36 atoms, 40 k-points, 1 k-point for the optics, 112 empty bands, spin-polarised): 83 s on 16 vCPUs (AMD EPYC).", "Together these used 3.5 vCPU-hours."]}}